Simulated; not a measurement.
{"defect": "interstitial C", "place": "5.6 Å into the amorphous SiO₂ from interface 1, strained Si₀.₇₅Ge₀.₂₅(001) under SiO₂", "stack": "SiO₂ on strained Si₀.₇₅Ge₀.₂₅(001)", "series": ["interstitial C in a stack of SiO₂ on strained Si₀.₇₅Ge₀.₂₅(001), by its depth at interface 1, strained Si₀.₇₅Ge₀.₂₅(001) under SiO₂"], "model": "The clean cell has 208 atoms and is 10.9 × 10.9 Å in the plane. It repeats 18 Å of Si₀.₇₅Ge₀.₂₅ and 12 Å of amorphous SiO₂, with no vacuum. In the plane the Si₀.₇₅Ge₀.₂₅ has r²SCAN's lattice constant of Si (a = 5.444 Å). The alloy is ordered, but its atoms that bond to the film's anions are all Si, and so are those that bear H. Its band edges are those of a 16-atom cell of another order, which in r²SCAN lay within 0.06 eV (about 10% of the gap) of the mean of six random 64-atom ones. The film is one small, fully bonded network of about 2.2 g/cm³, which stands in for the glass. The channel's atoms with one, two and three bonds to O number 2, 5 and 2 at interface 1, and 2, 5 and 0 at interface 2. The cell has the bonds of a model of SiO₂ on Si(001). That is one of 48 networks that were annealed by switching bonds under a model of springs, with six H atoms on chosen sorts of site. The learned potential PET-MAD relaxed the lowest, and r²SCAN chose among eight for a low energy, a clean gap, a small field in the channel and a usual density. The cell was aged until 47 anneals and pushes with PET-MAD proposed nothing that r²SCAN put 0.01 eV lower. r²SCAN then relaxed its atoms and its period. A real interface has many local structures, and this is only one. The disorder of so small a cell leaves a built-in field of about 0.5 V/nm in the film, in HSE06, which shifts its levels with depth. The alloy's order has two planes of pure Si and two of half Ge in turn, which a trend with depth will follow. The three planes beside interface 2 have no Ge.", "method": "Plane-wave PAW DFT in our DFT code, with waves that fade out about a cutoff of 510 eV and end at 561, the one k-point (¼, ¼, ¼) and 0.01 eV of Gaussian smearing. The meta-GGA r²SCAN and the screened hybrid HSE06 each relaxed all the atoms, at a fixed lattice. The learned potential PET-MAD, which knows no charge, relaxed 78 starts near this site and proposed 22 forms. Rough neutral single points, and then the relaxed states' orbitals, suggested which charges could be stable with the Fermi level between about -1.6 and 2.5 eV on HSE06's scale below. No charge past ±4 was tried, nor past ±2 in a cell that differs from the clean one only by an O atom or an added H. r²SCAN relaxed the likeliest forms, and some that were built by rule, with the charge +2, +1, 0, −1 or −2. In each charge that it held, it also relaxed any new form among the lowest two that another learned potential found from those forms and 32 or more distortions. That search had two rounds, whose starts and forms are counted together, repeats included. The second had more and other distortions, and handed up to twice as many forms to r²SCAN. In the end, in the model of the images, one Gaussian and its dipole were replaced, unless that gave a lower energy, by three Gaussian charges of either sign, at the defect's centre and 4 Å above and below it, which add up to its own and are fitted to the far atoms' potential. The forms were then ranked again. HSE06 relaxed the lowest of them and further starts, with the charge +2, +1 or 0. Each charge's lowest state was then solved again, in every functional, with a free spin and a search for lower electronic states. A charge counts only if it stays at the defect. Its periodic images are removed by this study's own solution of Komsa and Pasquarello's model, with a Gaussian charge and a fitted dipole between layers of calculated permittivity, lined up at the far atoms. As a check, HSE06 relaxed each state again in a cell of twice the area, without that search. A layer's band edges are calculated apart, in the same functional on a k-mesh, and lined up by the potential at its inner atoms. They are the bulk material's, and lack a thin layer's confinement, though a monolayer's are those of the lone sheet. A crystal's have r²SCAN's shift from spin–orbit coupling, which nothing else has, and a glass's lie in the tails of its bands. No energy has vibrations or temperature.", "known_errors": "Against 10 measured levels of dangling bonds at Si and SiC under SiO₂, HSE06 was 0.58 eV off on average (28% of the gap). That failed our check, as it did no better between like cases than predicting no change. On Si its +1/0 levels were on average 0.31 eV too low (28%), and its 0/−1 levels 0.13 eV too high (12%). On SiC those of a C adatom over a second-layer C, which may not be the measured centre, were 2.01 eV too high (62%). Against 46 measured levels of main-group defects in bulk crystals, placed in the middle of such stacks' channels, HSE06 gave a value for 43, and was 0.13 eV off on average (7% of the gap). That missed our marks, but beat predicting no change between like cases. Against 24 measured levels of transition metals placed likewise, HSE06 was 0.18 eV off on average (13% of the gap). That passed our check. Against 9 measured levels in insulators, which are less surely assigned, HSE06 gave a value for 7, and was 0.54 eV off on average (8% of the insulator's calculated gap), mostly too low. That missed our marks, but beat predicting no change between like cases. Against 36 measured valence offsets at insulators, HSE06 was 0.73 eV off on average (36% of their size), mostly too low. That missed our marks, but beat predicting no change between like cases. HSE06's isotropic hyperfine couplings were a median of 22% from 9 measured ones. That missed our marks, but beat predicting no change between like cases. A 4×4 k-mesh moved r²SCAN's formation energies of seven defects by up to 0.03 eV (about 1%) in a stack on Si that is 12 Å wide, and a Si vacancy's by 0.18 eV (about 5%) in one of 11 Å. The search for forms had one round unless the method says two, and it can miss a lower one, above all in a glass. After one round, a harder search put some charge over 0.1 eV lower in r²SCAN in 18 of 70 random defects, by 0.55 eV on average (19% of those formation energies) and up to 1.3. After two, a third round did so in 8 of 50 others, by 0.47 eV on average (23% of those formation energies) and up to 1.0. A state with fewer than two unpaired electrons had our DFT code's light search for lower electronic states, and its standard one lowered none of 180 such states. In 139 defects, VASP's r²SCAN levels on the same structures differed by 0.02 eV on average (0.8% of the first layer's HSE06 gap).", "notes": ["In HSE06 the search found a lower electronic state for charge +2, whose energy is given without a relaxation of its own.", "In HSE06 these atoms have left their sites in the clean stack, by up to 1.6 Å: in charge 0, O153. The energies and levels of such a charge include that rearrangement.", "In HSE06's charge +2 and +1 the defect's rebonding has left Ge103 short of a bond, about 4 Å away and 1.1 Å into the Si₀.₇₅Ge₀.₂₅ from interface 1, strained Si₀.₇₅Ge₀.₂₅(001) under SiO₂. A carrier on such an atom counts as staying at the defect, but the place given doesn't follow it there.", "In HSE06 a small part of charge +2 lies in the stack's own bands.", "A cell of twice the area moves HSE06's energy of charge +2 by +0.28 eV and +1 by +0.20 eV, so the values aren't converged to better than that.", "In HSE06 charge +2 has a partly filled orbital.", "The defect may have further levels in its own layer's wider gap, since a charge whose orbital lies in the bands of Si₀.₇₅Ge₀.₂₅ can't be kept on it here.", "In charge +2 it lies 3.2 Å into the amorphous SiO₂ from interface 1, strained Si₀.₇₅Ge₀.₂₅(001) under SiO₂.", "In charge +1 it lies 3.1 Å into the amorphous SiO₂ from interface 1, strained Si₀.₇₅Ge₀.₂₅(001) under SiO₂.", "At a level outside the gap of Si₀.₇₅Ge₀.₂₅, one of the two charges would in time give its carrier to those bands. It stays at the defect here, since this thin cell's gap is wider or its own atoms hold it."], "conventions": "Edges, levels and orbitals count from each functional's own valence edge of Si₀.₇₅Ge₀.₂₅, where that layer comes nearest to the defect. A formation energy has the Fermi level there, and exchanges atoms with graphite. A solid element has its r²SCAN structure, a dense k-mesh, and no spin unless it's Cr, Mn, Fe, Co or Ni. Atoms keep their numbers in the clean stack. The near atoms' places count from the defect's centre, with z across the layers. Each is at its periodic image nearest that, so a bond may cross the cell's edge. An IAO charge is an atom's charge in our DFT code's intrinsic atomic orbitals. A distortion includes any shift of whole layers against each other, which so small a cell can exaggerate.", "band_edges_eV": {"HSE06": {"Si₀.₇₅Ge₀.₂₅": {"valence": 0.0, "conduction": 0.91}, "amorphous SiO₂": {"valence": -4.07, "conduction": 3.4}}, "HISS": {"Si₀.₇₅Ge₀.₂₅": {"valence": 0.0, "conduction": 1.17}, "amorphous SiO₂": {"valence": -4.6, "conduction": 3.95}}, "TASK": {"Si₀.₇₅Ge₀.₂₅": {"valence": 0.0, "conduction": 0.84}, "amorphous SiO₂": {"valence": -3.87, "conduction": 4.62}}, "r²SCAN": {"Si₀.₇₅Ge₀.₂₅": {"valence": 0.0, "conduction": 0.57}, "amorphous SiO₂": {"valence": -3.47, "conduction": 2.9}}, "G₀W₀ from HSE06, in the bulk crystal, on HSE06's scale, with no like correction to the defect's levels": {"known_error": "G₀W₀'s edges aren't shown to be better than the hybrids'. It has no vertex terms or vibrations, its gap of Si is 1.41 eV, or 26% over the 1.12 measured at room temperature, and a start from r²SCAN made seven crystals' gaps 6 to 15% narrower.", "Si₀.₇₅Ge₀.₂₅": {"valence": -0.55, "conduction": 0.63}}}, "lowest held charges as the Fermi level rises through the gap of Si₀.₇₅Ge₀.₂₅": {"HSE06": ["0"], "HISS": ["0"], "TASK": ["0"], "r²SCAN": ["0"]}, "charge_transition_levels": [{"charges": "+2/+1", "eV": {"HSE06": -1.1, "HISS": -1.09}, "against Si₀.₇₅Ge₀.₂₅": {"under the valence edge": ["HSE06", "HISS"]}, "in_HSE06": {"both_charges_can_be_the_lowest": true, "mass_weighted_distortion_angstrom_root_u": 1.8, "from the edges of Si₀.₇₅Ge₀.₂₅, eV": {"over_valence": -1.1, "under_conduction": 2.01}, "from the edges of amorphous SiO₂, eV": {"over_valence": 2.97, "under_conduction": 4.5}, "at the fixed atoms of charge +2": {"vertical_level_eV": -0.31, "relaxation_energy_eV": 0.79}, "eV in a cell of twice the area": -1.18}}, {"charges": "+1/0", "eV": {"HSE06": -0.69, "HISS": -0.44, "TASK": -0.97, "r²SCAN": -0.84}, "against Si₀.₇₅Ge₀.₂₅": {"under the valence edge": ["HSE06", "HISS", "TASK", "r²SCAN"]}, "in_HSE06": {"both_charges_can_be_the_lowest": true, "mass_weighted_distortion_angstrom_root_u": 23.0, "note": "The two charges differ in their bonds, so the distortion and any relaxation energy include that rebonding, which may have a barrier.", "from the edges of Si₀.₇₅Ge₀.₂₅, eV": {"over_valence": -0.69, "under_conduction": 1.61}, "from the edges of amorphous SiO₂, eV": {"over_valence": 3.38, "under_conduction": 4.09}, "eV in a cell of twice the area": -0.88}}], "U = E(q+1) + E(q−1) − 2E(q), in eV, by q": {"+1": {"HSE06": 0.41, "HISS": 0.65}}, "charge_states": [{"charge": "+2", "formation_energy_eV": {"HSE06": 6.03, "HISS": 5.95}, "in_HSE06": {"net_spin_moment_mu_B": 0, "atoms": [{"atom": "C209", "bonds_angstrom": {"O198": 1.271, "Si117": 1.921, "Si125": 1.995}, "bond_angles_degrees": [108.4, 108.7, 142.8], "iao_charge": -0.23}, {"atom": "Ge103", "bonds_angstrom": {"Si96": 2.29, "Ge95": 2.367, "Si105": 2.42}, "bond_angles_degrees": [111.8, 115.7, 122.6], "iao_charge": 0.1, "iao_charge_in_the_clean_stack": -0.24}, {"atom": "Si125", "bonds_angstrom": {"O191": 1.611, "O152": 1.615, "O201": 1.629, "C209": 1.995}, "bond_angles_degrees": [93.5, 101.7, 109.3, 113.0, 115.1, 123.1], "iao_charge": 1.66, "iao_charge_in_the_clean_stack": 1.51}, {"atom": "Si117", "bonds_angstrom": {"O183": 1.587, "O200": 1.605, "O206": 1.619, "C209": 1.921}, "bond_angles_degrees": [102.2, 105.2, 110.1, 111.9, 113.0, 114.0], "iao_charge": 1.71, "iao_charge_in_the_clean_stack": 1.83}, {"atom": "O198", "bonds_angstrom": {"C209": 1.271, "Si137": 1.736}, "bond_angles_degrees": [118.9], "iao_charge": -0.42, "iao_charge_in_the_clean_stack": -0.93}], "new_bonds_angstrom": {"Si117–C209": 1.92, "Si125–C209": 2.0, "O198–C209": 1.27}, "broken_bonds_angstrom": {"Ge103–Si125": 3.87, "Si117–O198": 2.62}, "largest_move_of_a_host_atom_angstrom": {"within 5 Å": 1.37, "beyond": 0.7}, "hirshfeld_spins": {"C209": 0.14, "O198": 0.04}, "localised_orbitals": [{"eV": -0.7, "spin": "up", "filling": 0.23, "share_on_the_near_atoms": 0.97, "largest_shares": {"C209": 0.57, "O198": 0.22}}, {"eV": 0.12, "spin": "down", "filling": 0.0, "share_on_the_near_atoms": 0.98, "largest_shares": {"C209": 0.58, "O198": 0.21}}], "included_correction_for_periodic_images_eV": 0.43, "near_atoms_angstrom": {"O153": [0.7, -0.61, 0.25], "Si137": [0.23, -1.8, -0.68], "O198": [-1.24, -1.09, -1.27], "Si118": [1.47, -0.23, 1.65], "O159": [0.66, 0.81, 2.57], "C209": [-1.28, -0.66, -2.47], "O201": [1.02, -1.94, -2.09], "O176": [2.87, 0.4, 1.22], "O193": [-0.16, -3.21, -0.08], "O194": [1.58, -1.69, 2.33], "O143": [-1.87, 1.27, 2.4], "Si140": [-0.45, 2.0, 2.69], "O163": [-0.04, 3.1, 1.58], "O179": [1.83, 2.53, -1.56], "O206": [-2.47, 1.79, -2.06], "Si125": [0.31, -1.37, -3.44], "Si117": [-2.88, 0.36, -2.7], "O180": [-2.26, -3.23, 1.43], "O191": [1.35, -0.43, -4.23], "O183": [-4.16, -0.28, -2.01], "O152": [-0.35, -2.5, -4.39], "O200": [-3.1, 0.45, -4.29], "Si105": [-2.35, 1.51, -5.29], "Ge103": [-0.95, 0.19, -6.75], "Si96": [0.74, 1.1, -8.0], "Ge95": [-2.03, -1.58, -7.89]}}, "change of HSE06's formation energy in a cell of twice the area, eV": 0.28}, {"charge": "+1", "formation_energy_eV": {"HSE06": 4.93, "HISS": 4.85, "r²SCAN": 5.11}, "in_HSE06": {"net_spin_moment_mu_B": 1, "atoms": [{"atom": "C209", "bonds_angstrom": {"O198": 1.372, "Si117": 1.839, "Si125": 1.896}, "bond_angles_degrees": [106.1, 108.5, 145.4], "iao_charge": -0.5}, {"atom": "Ge103", "bonds_angstrom": {"Si96": 2.297, "Ge95": 2.376, "Si105": 2.438}, "bond_angles_degrees": [110.4, 116.2, 123.4], "iao_charge": 0.12, "iao_charge_in_the_clean_stack": -0.24}, {"atom": "Si125", "bonds_angstrom": {"O201": 1.636, "O152": 1.641, "O191": 1.644, "C209": 1.896}, "bond_angles_degrees": [96.7, 107.2, 107.2, 107.3, 113.9, 124.6], "iao_charge": 1.63, "iao_charge_in_the_clean_stack": 1.51}, {"atom": "Si117", "bonds_angstrom": {"O183": 1.607, "O200": 1.629, "O206": 1.638, "C209": 1.839}, "bond_angles_degrees": [106.7, 107.0, 108.6, 108.6, 108.8, 116.9], "iao_charge": 1.69, "iao_charge_in_the_clean_stack": 1.83}, {"atom": "O198", "bonds_angstrom": {"C209": 1.372, "Si137": 1.651}, "bond_angles_degrees": [116.2], "iao_charge": -0.58, "iao_charge_in_the_clean_stack": -0.93}], "new_bonds_angstrom": {"Si117–C209": 1.84, "Si125–C209": 1.9, "O198–C209": 1.37}, "broken_bonds_angstrom": {"Ge103–Si125": 3.81, "Si117–O198": 2.58}, "largest_move_of_a_host_atom_angstrom": {"within 5 Å": 1.34, "beyond": 0.68}, "hirshfeld_spins": {"C209": 0.56, "O198": 0.19}, "hyperfine_couplings_MHz": [{"atom": "C209", "isotope": "C-13", "isotropic": 67.2, "principal_values": [0.6, 2.5, 198.4]}, {"atom": "O198", "isotope": "O-17", "isotropic": -21.5, "principal_values": [-88.1, 11.2, 12.4]}, {"atom": "Si125", "isotope": "Si-29", "isotropic": 46.4, "principal_values": [41.4, 46.8, 51.0]}, {"atom": "Si117", "isotope": "Si-29", "isotropic": 46.9, "principal_values": [42.2, 48.0, 50.5]}], "localised_orbitals": [{"eV": -1.42, "spin": "up", "filling": 1.0, "share_on_the_near_atoms": 0.94, "largest_shares": {"C209": 0.55, "O198": 0.21}}, {"eV": 1.67, "spin": "down", "filling": 0.0, "share_on_the_near_atoms": 0.44, "largest_shares": {"C209": 0.24, "O198": 0.07}}], "included_correction_for_periodic_images_eV": 0.04, "near_atoms_angstrom": {"O153": [0.8, -0.6, 0.21], "Si137": [0.18, -1.75, -0.72], "O198": [-1.25, -1.1, -1.23], "Si118": [1.49, -0.23, 1.63], "O159": [0.66, 0.81, 2.55], "C209": [-1.29, -0.66, -2.53], "O201": [0.99, -1.94, -2.12], "O193": [-0.1, -3.16, -0.03], "O176": [2.92, 0.4, 1.31], "O194": [1.57, -1.68, 2.35], "O143": [-1.88, 1.27, 2.4], "Si140": [-0.45, 1.99, 2.67], "O179": [1.81, 2.52, -1.58], "O163": [-0.05, 3.12, 1.59], "Si125": [0.22, -1.35, -3.44], "O206": [-2.54, 1.83, -2.06], "Si117": [-2.83, 0.34, -2.68], "O180": [-2.25, -3.2, 1.44], "O191": [1.31, -0.43, -4.26], "O183": [-4.16, -0.25, -2.0], "O152": [-0.32, -2.51, -4.47], "O200": [-3.14, 0.5, -4.27], "Si105": [-2.38, 1.54, -5.25], "Ge103": [-0.96, 0.2, -6.72], "Si96": [0.73, 1.09, -7.99], "Ge95": [-2.03, -1.58, -7.87]}}, "change of HSE06's formation energy in a cell of twice the area, eV": 0.2}, {"charge": "0", "formation_energy_eV": {"HSE06": 4.24, "HISS": 4.41, "r²SCAN": 4.27}, "in_HSE06": {"net_spin_moment_mu_B": 0, "atoms": [{"atom": "C209", "bonds_angstrom": {"O153": 1.221, "Si118": 1.916, "Si137": 1.929}, "bond_angles_degrees": [110.2, 112.3, 137.5], "iao_charge": -0.2}, {"atom": "Si118", "bonds_angstrom": {"O176": 1.596, "O194": 1.625, "O159": 1.626, "C209": 1.916}, "bond_angles_degrees": [105.1, 107.1, 107.8, 110.5, 112.8, 113.1], "iao_charge": 1.66, "iao_charge_in_the_clean_stack": 1.86}, {"atom": "O153", "bonds_angstrom": {"C209": 1.221}, "iao_charge": -0.36, "iao_charge_in_the_clean_stack": -0.92}, {"atom": "Si137", "bonds_angstrom": {"O198": 1.611, "O201": 1.62, "O193": 1.625, "C209": 1.929}, "bond_angles_degrees": [103.0, 105.3, 110.0, 111.5, 111.7, 114.6], "iao_charge": 1.65, "iao_charge_in_the_clean_stack": 1.85}], "new_bonds_angstrom": {"Si118–C209": 1.92, "Si137–C209": 1.93, "O153–C209": 1.22}, "broken_bonds_angstrom": {"Si118–O153": 2.6, "Si137–O153": 2.65}, "largest_move_of_a_host_atom_angstrom": {"within 5 Å": 1.63, "beyond": 0.15}, "included_correction_for_periodic_images_eV": 0.0, "near_atoms_angstrom": {"C209": [0.0, 0.0, 0.0], "O153": [-0.46, 1.12, -0.17], "Si118": [1.12, -0.02, 1.56], "Si137": [-0.6, -1.25, -1.34], "O198": [-2.1, -0.77, -1.64], "O176": [2.55, 0.45, 1.04], "O159": [0.55, 1.12, 2.56], "O193": [-0.56, -2.76, -0.74], "O201": [0.2, -1.06, -2.73], "O194": [1.21, -1.49, 2.26], "O179": [1.78, 2.34, -1.78], "O143": [-2.01, 1.48, 2.43], "Si140": [-0.6, 2.26, 2.67], "O206": [-2.71, 1.83, -1.9], "Si117": [-3.08, 0.31, -2.34], "O163": [-0.32, 3.52, 1.69], "O180": [-2.19, -3.0, 1.29]}}, "change of HSE06's formation energy in a cell of twice the area, eV": 0.01, "higher_forms_without_the_electronic_search": {"r²SCAN": [{"eV_higher": 0.11, "net_spin_moment_mu_B": 0, "new_bonds_angstrom": {"Si118–C209": 1.94, "Si137–C209": 1.92, "O153–C209": 1.23}, "broken_bonds_angstrom": {"Si118–O153": 2.62, "Si137–O153": 2.64}}, {"eV_higher": 1.15, "net_spin_moment_mu_B": 0, "new_bonds_angstrom": {"Si117–C209": 1.86, "Si125–C209": 1.93, "O198–C209": 1.37}, "broken_bonds_angstrom": {"Ge103–Si125": 3.25, "Si117–O198": 2.58}}, {"eV_higher": 1.4, "net_spin_moment_mu_B": 0, "new_bonds_angstrom": {"Si137–C209": 1.87, "O153–C209": 1.31}, "broken_bonds_angstrom": {"Si137–O153": 2.72}}, {"eV_higher": 1.55, "net_spin_moment_mu_B": 0, "new_bonds_angstrom": {"Si118–C209": 1.9, "O153–C209": 1.31}, "broken_bonds_angstrom": {"Si118–O153": 2.59}}, {"eV_higher": 1.61, "net_spin_moment_mu_B": 0, "new_bonds_angstrom": {"Si117–C209": 1.89, "O206–C209": 1.29}, "broken_bonds_angstrom": {"Si117–O206": 2.83}}, {"eV_higher": 1.67, "net_spin_moment_mu_B": 0, "new_bonds_angstrom": {"Si137–C209": 1.91, "O153–C209": 1.32}, "broken_bonds_angstrom": {"Si137–O153": 2.56}}]}}], "charges_tried_and_not_held": {"TASK": {"+2": "a hole lay in the stack's own filled states, wholly or in part"}, "r²SCAN": {"+2": "a hole lay in the stack's own filled states, wholly or in part", "−1": "an electron lay in the stack's own empty states, wholly or in part", "−2": "an electron lay in the stack's own empty states, wholly or in part"}}, "agreement_of_the_functionals": {"formation_energies_of_one_sign": "3 of 3"}, "run_times": ["r²SCAN relaxation in our DFT code (208 atoms): 37 s on 16 vCPUs (AMD EPYC).", "search of the defect's forms with the learned potential PET-MAD, 2 runs (209 atoms): 454 to 641 s each on 16 vCPUs (AMD EPYC).", "r²SCAN single point with a search for lower states in our DFT code (208 atoms): 97 s on 16 vCPUs (AMD EPYC).", "r²SCAN rough single points on the proposed forms in our DFT code, 4 runs (209 atoms): 70 to 107 s each on 16 vCPUs (AMD EPYC 9755, Intel Xeon 6975P-C).", "r²SCAN relaxation in our DFT code, 27 runs (208 to 209 atoms): 11 to 59 s each on one H100.", "relaxations with a learned potential, and not DFT, 2 runs (209 atoms): 6 to 10 s each on one shared H100.", "r²SCAN single point with a search for lower states in our DFT code, 2 runs (209 atoms): 14 to 15 s each on one H100.", "HSE06 relaxation in our DFT code (208 atoms): 221 s on 16 vCPUs (AMD EPYC).", "HSE06 single point with a search for lower states in our DFT code, 5 runs (208 to 209 atoms): 31 to 79 s each on one H100.", "HSE06 relaxation in our DFT code, 7 runs (209 to 417 atoms): 14 to 73 s each on one H100.", "HISS single point with a search for lower states in our DFT code, 3 runs (209 atoms): 45 to 105 s each on one H100.", "HISS single point with a search for lower states in our DFT code (208 atoms): 58 s on one H200.", "TASK single point with a search for lower states in our DFT code, 3 runs (209 atoms): 11 to 26 s each on one H100.", "TASK single point with a search for lower states in our DFT code (208 atoms): 91 s on 16 vCPUs (AMD EPYC).", "HSE06 relaxation in our DFT code (416 atoms): 40 s on one H200."]}